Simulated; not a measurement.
{"formula": "Hf2SnN", "space_group": "R3m", "property": "relaxed structure and formation energy", "method": {"name": "r²SCAN", "program": "dft", "known_error": "On compounds other than oxides and halides in our tests, it missed measured formation enthalpies by 0.06 eV per atom and volumes by 1.6% on average. Its competing phases and elements may have used any of our builds. Put on one zero, their energies agreed within 0.13 meV per atom in nine of ten, but about one magnetic run in fifty ended in another state."}, "notes": ["A learned potential took the relaxation's first steps, and DFT finished it. No distortion of lower symmetry was looked for, except any that an order of spins or orbitals brings, so the crystal may be unstable against one.", "The values with spin–orbit coupling rest on a further run, with no atom moved. All the others leave it out.", "The hull is built from a list of measured and predicted phases of these elements, in the same method. Most of those were relaxed by a learned potential and then loosely by DFT, which in a few left the potential's cell as it was.", "In our tests the cohesive energies of 22 transition metals missed by 0.4 eV per atom on average, and a compound carries its elements' errors in proportion.", "The states at the Fermi level are averaged over about 0.1 eV.", "A label such as Hf1 counts that element's sites, in the structure's order.", "The formation energy is relative to hcp Hf, grey Sn and N₂ molecules.", "Our list of phases has no other structure of this formula, so none was compared."], "values": {"formation_energy_eV_per_atom": -1.086, "energy_above_hull_meV_per_atom": 70, "cohesive_energy_eV_per_atom": 6.28, "band_gap_eV": 0.0, "states_at_fermi_level_per_eV_per_atom": 0.33, "unenhanced_sommerfeld_coefficient_mJ_per_K2_per_mol_of_atoms": 0.79, "density_g_per_cm3": 12.24, "volume_Å3_per_atom": 16.61, "magnetic_order": "none", "formation_energy_with_spin_orbit_eV_per_atom": -1.087, "band_gap_with_spin_orbit_eV": 0.0, "states_at_fermi_level_with_spin_orbit_per_eV_per_atom": 0.33, "dimensions_of_bonding": 3, "is_polar": true, "nearest_neighbours_Å": {"Hf–N": 2.25, "Hf–Sn": 3.02}, "neighbours": {"Hf1": "3 N at 2.25 Å, 3 Sn at 3.02 Å and 9 Hf (3 at 3.15 and 6 at 3.24 Å)", "Hf2": "3 N at 2.27 Å, 3 Sn at 3.05 Å and 9 Hf (3 at 3.15 and 6 at 3.24 Å)", "Sn": "6 Hf (3 at 3.02 and 3 at 3.05 Å) and 6 Sn at 3.24 Å", "N": "6 Hf (3 at 2.25 and 3 at 2.27 Å) [NHf₆ octahedron]"}, "lowest_mixture_of_other_formulas": [{"formula": "Hf5Sn3N", "space_group": "P6_3/mcm", "share_of_atoms": 0.45, "formation_energy_eV_per_atom": -0.777, "structure_is_by_analogy": true}, {"formula": "HfN", "space_group": "P6_3/mmc", "share_of_atoms": 0.4, "formation_energy_eV_per_atom": -1.918, "structure_is_from": "OQMD"}, {"formula": "HfSn2", "space_group": "P6_222", "share_of_atoms": 0.15, "formation_energy_eV_per_atom": -0.264, "structure_is_from": "the Materials Project"}], "energy_above_that_mixture_meV_per_atom": 70}, "structure": {"cell": {"a": 3.241, "c": 21.905}, "sites": [["Hf", "3a", 0, 0, 0], ["Hf", "3a", 0, 0, 0.2177], ["Sn", "3a", 0, 0, 0.4413], ["N", "3a", 0, 0, 0.6098]], "relaxed_in": "r²SCAN", "before_relaxation": {"source": "a calculated one from the Alexandria database", "space_group": "R3m", "cell": {"a": 3.254, "c": 22.035}, "sites": [["Hf", "3a", 0, 0, 0], ["Hf", "3a", 0, 0, 0.2184], ["Sn", "3a", 0, 0, 0.4418], ["N", "3a", 0, 0, 0.6099]]}}, "notes_on_the_results": {"notes": ["Through its 3 N, each Hf shares edges with 3 Hf, and corners with 9 Hf (Hf–N–Hf 91 to 179°). That count leaves out Sn.", "The HfN in the mixture lies 39 meV per atom below a measured form, which is in space group Fm-3m (COD 1539063).", "No lower state came from starting with parallel spins."]}, "run_times": {"relaxation_and_ground_state": ["The learned potential PET-MAD, first guess at the structure, which DFT may not use (4 atoms): 17 s on 4 vCPUs (AMD EPYC).", "r²SCAN single point, 4 runs (4 atoms): from 9 s (196 k-points, spin-polarised) to 19 s (578 k-points, spin-polarised, light settings) on 4 vCPUs (AMD EPYC), summing to 50 s.", "r²SCAN relaxation (4 atoms, 722 k-points, 6 steps): 14 s on 4 vCPUs (AMD EPYC).", "r²SCAN relaxation (4 atoms, 3,267 k-points, 5 steps): 15 s on 16 vCPUs (AMD EPYC).", "r²SCAN single point with band energies (4 atoms, 722 k-points, bands at 319 k-points): 26 s on 4 vCPUs (AMD EPYC).", "r²SCAN single point with density of states (4 atoms, 2,700 k-points): 36 s on 4 vCPUs (AMD EPYC).", "r²SCAN+SOC single point with density of states (4 atoms, 2,700 k-points): 15 s on 16 vCPUs (AMD EPYC).", "Together these used 18 vCPU-minutes."]}}